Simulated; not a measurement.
{"formula": "La2CrO6", "space_group": "C2/c", "property": "Seebeck coefficient against doping and temperature", "of": {"carriers": "holes"}, "method": {"name": "Boltzmann equation at a constant relaxation time, on r²SCAN's bands with spin–orbit coupling", "program": "The DFT code and BoltzTraP2 26.3.1", "known_error": "In our only tests with gaps over 1 eV in r²SCAN, on three oxides and TiCoSb, whose gaps reach 2.2 eV, it fell short of all 14 measured coefficients, typically by a third. Our checks add no k-points between the lines that a note describes, so a value can occasionally be off by several times what they show, above all where many bands cross near an edge, as in a supercell."}, "notes": ["Each mass is that of one parabolic band with as many holes and the same conductivity or Seebeck coefficient.", "The values without an axis are for grains of all orientations side by side. In so low a symmetry the axes are the conductivity's principal ones, which are found anew at each doping and temperature.", "While one sign of carrier conducts, the coefficient depends on how the relaxation time changes with energy, and not on its length. The second set of values has scattering in proportion to the density of states, which in doped crystals missed measurements by more, nearly always falling short, and sometimes had the wrong sign.", "Doping only moves the Fermi level in the static crystal's bands, which is crude at 10²¹ per cm³. Phonon drag and polarons are left out, and whether the crystal can be so doped or so heated isn't calculated.", "The remaining notes are on the crystal's structure and ground state.", "The gap in r²SCAN is typically 20 to 30% too narrow, by our tests."], "caution": "Some of these results are doubtful; see the notes after them.", "values": {"net_doping_per_cm3": [1e+18, 1e+19, 1e+20, 1e+21], "seebeck_coefficient_microvolt_per_K": {"300 K": [782, 583, 386, 191], "600 K": [832, 634, 435, 236], "900 K": [856, 658, 459, 260]}, "seebeck_coefficient_with_scattering_by_density_of_states_microvolt_per_K": {"300 K": [738, 540, 342, 157], "600 K": [823, 625, 427, 232], "900 K": [863, 664, 466, 269]}, "seebeck_coefficient_by_axis_microvolt_per_K": {"best conducting": {"300 K": [791, 593, 395, 200], "600 K": [838, 639, 441, 241], "900 K": [858, 660, 461, 261]}, "second": {"300 K": [775, 577, 379, 184], "600 K": [829, 630, 432, 233], "900 K": [857, 659, 460, 261]}, "third": {"300 K": [753, 555, 357, 162], "600 K": [804, 606, 407, 207], "900 K": [835, 637, 438, 239]}}, "conductivity_over_relaxation_time_1e18_per_ohm_m_s": {"300 K": [0.0064, 0.064, 0.63, 5.8], "600 K": [0.0043, 0.043, 0.42, 4.0], "900 K": [0.0033, 0.033, 0.32, 3.1]}, "conductivity_over_relaxation_time_by_axis_1e18_per_ohm_m_s": {"best conducting": {"300 K": [0.01, 0.1, 1.0, 9.6], "600 K": [0.0073, 0.073, 0.72, 6.9], "900 K": [0.0056, 0.056, 0.56, 5.4]}, "second": {"300 K": [0.0071, 0.071, 0.7, 6.4], "600 K": [0.0046, 0.046, 0.45, 4.3], "900 K": [0.0035, 0.035, 0.35, 3.3]}, "third": {"300 K": [0.0018, 0.018, 0.18, 1.5], "600 K": [0.00095, 0.0095, 0.094, 0.85], "900 K": [0.00064, 0.0064, 0.064, 0.59]}}, "fermi_level_below_the_valence_band_top_eV": {"300 K": [-0.18, -0.12, -0.06, 0.01], "600 K": [-0.41, -0.29, -0.17, -0.05], "900 K": [-0.66, -0.48, -0.3, -0.11]}, "conductivity_mass_in_electron_masses": {"300 K": [4.4, 4.4, 4.5, 4.8], "600 K": [6.6, 6.6, 6.7, 7.0], "900 K": [8.7, 8.7, 8.7, 9.1]}, "seebeck_mass_in_electron_masses": {"300 K": [9.3, 9.3, 9.3, 8.9], "600 K": [6.9, 6.9, 6.8, 6.5], "900 K": [5.5, 5.5, 5.5, 5.3]}, "highest_power_factor_over_relaxation_time_1e10_W_per_m_K2_s": {"300 K": 21, "600 K": 22, "900 K": 21}, "doping_at_that_power_factor_per_cm3": {"300 K": 1e+21, "600 K": 1e+21, "900 K": 1e+21}, "seebeck_coefficient_at_that_power_factor_microvolt_per_K": {"300 K": 191, "600 K": 236, "900 K": 260}, "gap_of_these_bands_eV": 2.25}, "structure": {"cell": {"a": 14.443, "b": 4.403, "c": 8.447, "beta": 107.29}, "sites": [["La", "8f", 0.1697, 0.0077, 0.0847], ["Cr", "4e", 0, 0.4581, 0.25], ["O", "8f", 0.0013, 0.2368, 0.4074], ["O", "8f", 0.0978, 0.3329, 0.7976], ["O", "8f", 0.2437, 0.4791, 0.622]], "relaxed_in": "r²SCAN", "starting_structure": "a measured one from the Crystallography Open Database"}, "ground_state": {"method": "r²SCAN", "program": "dft", "energy_above_hull_meV_per_atom": 0, "magnetic_order": "none"}, "notes_on_the_results": {"notes": ["The bands have a gap of 2.25 eV, against a gap of 2.26 eV without spin–orbit coupling. r²SCAN puts empty f bands too low and filled ones too high, so these results would be unreliable if the narrow f bands of La lay near a band edge, which this calculation doesn't tell.", "Within 0.3 eV of their top, the valence bands have maxima at a point near k = (0.52, 0.24, −0.35) (4 valleys), at the zone-boundary point k = (1, 0, 0) (one valley), at a point near k = (0.99, 0.23, −0.5) (2 valleys, 0.04 eV lower), at a point near k = (0.18, 0.25, 0) (2 valleys, 0.19 eV lower) and further off at other points. Here k is in the reciprocal axes of the conventional cell. Valleys with a barrier of under 15 meV between them count as one. Where two bands cross, the interpolation can make the crossing look like a valley.", "The sums count the calculated bands' states within 1.2 eV of the band edges, with BoltzTraP2's limit on the Fermi function's argument (fd._FD_XMAX) set to 60. For the second set, our script finds the mean squared velocity at each energy in bins of 0.005 meV, on up to eight randomly shifted k-meshes.", "BoltzTraP2 interpolated the bands from 2,029 k-points that symmetry leaves distinct, and misses further points near the edges by about 1 meV. The crystal's lattice planes lie up to 8.1 Å apart, so each k-point near a band edge was put on a line of 16 across the zone, at right angles to those planes. As a check, the sums were repeated with lines of half as many, and with a Fourier series that is smoother from one line to the next, each time with other random shifts. That changes the given tables of Seebeck coefficients and conductivities by 3% or less, with a coefficient's size taken as at least 86 μV/K and at most 500.", "The highest power factor is sought among the dopings of 10¹⁷ to 10²¹ per cm³ that give the coefficient the carriers' own sign, and leave the Fermi level within 0.5 eV of the gap. At 300, 600 and 900 K it is still rising at one of those limits."]}, "run_times": {"this_property": ["r²SCAN+SOC single point with band energies, 10 runs (18 atoms, 36 k-points): from 29 s (bands at 46 k-points) to 2.5 min (bands at 230 k-points) on 16 vCPUs, summing to 18 min.", "BoltzTraP2, band interpolation and Boltzmann transport, 3 runs (18 atoms, 17 bands): from 18 s (1,025 irreducible k-points) to 36 s (2,029 irreducible k-points) on 4 vCPUs (AMD EPYC), summing to 88 s.", "BoltzTraP2, band interpolation and search for valleys (18 atoms, 17 bands, 195 irreducible k-points): 3 s on 4 vCPUs (AMD EPYC).", "Together these used 5.0 vCPU-hours."]}}